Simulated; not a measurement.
{"material": "amorphous B₀.₆Hf₀.₄O₁.₀₃N₀.₄₄ on 4H-SiC", "family": "amorphous insulators on GaN and silicon carbide", "design": {"channel": "4H-SiC", "host": "B", "guest": "Hf", "share": 0.4, "nitrogen": 0.3}, "what": "one periodic stack of amorphous B₀.₆Hf₀.₄O₁.₀₃N₀.₄₄ and 4H-SiC(0001), with two interfaces", "formula": "Hf18B27C120H24N23O54Si120", "method": "Quenched from the melt with the learned potential PET-MAD, and partly relaxed in r²SCAN with the channel's inner planes held. The barriers use this stack's line-up, HSE06 edges for the channel, and dielectric-dependent PBE0 edges for the vibrating glass. The channel is two mirrored halves, whose backs are capped with hydrogen and face each other across a gap.", "check_against_measurements": {"summary": "Barriers for holes were compared with 18 photoemission values from three groups, mostly of simple oxides on GaN. A change of insulator within one group's values was 0.63 eV off, against 1.03 eV for predicting no change, but among the metal oxides alone it was hardly better than predicting no change. Barriers for electrons failed the same check (1.6 eV off, no better than no change), and oxynitrides, the interface's own dipole and the other properties are unchecked.", "properties": {"barrier for holes": {"bar": "missed, with an error in a change of 0.63 eV, where 0.5 was allowed and predicting no change gives 1.03", "least_change_taken_as_resolved": "0.65 eV"}}, "failed": {"barrier for electrons": "an error in a change of 1.63 eV, against a bar of 0.50 and 1.60 for predicting no change"}}, "known_limit": "Against 12 measured cases on GaN and SiC, ten of this method's conduction edges were within about 0.8 eV, as often high as low. MgO's was about 3 eV too low, and that of an oxide of Al and Ti 1.5 eV too high. So a change in the barrier for electrons between insulators was no better than predicting none.", "caveats": ["By our own rule, a cell is partly crystallised if its cations' strongest Bragg peak is over half a perfect crystal's. Glassy ones have 0.15 to 0.4 of it, and some lie between.", "The hybrid's gaps of these glasses can miss those of real films by about 2 eV either way. Silica's is 9.9 eV against a measured 8.9 (Afanas'ev and Stesmans, 2000), and MgO's barriers on GaN are 2.3 eV for holes and 0.1 for electrons, against a measured 1.2 and 2.8 (Supardan and colleagues, 2019)."], "quench_ps": 13.8, "partly_crystallised": false, "strongest_bragg_peak_of_the_cations": 0.167, "barriers_ev": {"electrons": 1.686, "holes": 0.857}, "r2scan_gap_at_one_k_point_ev": 2.491, "largest_force_left_ev_angstrom": 0.091, "structure_from_learned_potential": {"lattice_angstrom": [[9.228, 5.328, 0.0], [-9.228, 5.328, 0.0], [0.0, 0.0, 43.584]], "sites_fractional": [["Si", 0.0016, 0.5066, 0.6274], ["Si", 0.1734, 0.8353, 0.6251], ["Si", 0.9997, 0.0068, 0.6269], ["Si", 0.1648, 0.3423, 0.6315], ["Si", 0.338, 0.6727, 0.6298], ["Si", 0.3292, 0.1596, 0.6298], ["Si", 0.5073, 0.507, 0.6325], ["Si", 0.6785, 0.8411, 0.6274], ["Si", 0.5063, 0.0029, 0.6274], ["Si", 0.6704, 0.3337, 0.6279], ["Si", 0.8406, 0.6736, 0.6312], ["Si", 0.8324, 0.1733, 0.6267], ["C", 0.1717, 0.6692, 0.6132], ["C", 0.3388, 0.0028, 0.6131], ["C", 0.1692, 0.1745, 0.6163], ["C", 0.3372, 0.5034, 0.6172], ["C", 0.5063, 0.8352, 0.6146], ["C", 0.499, 0.3337, 0.6179], ["C", 0.672, 0.6699, 0.6155], ["C", 0.8363, 0.008, 0.6126], ["C", 0.667, 0.1691, 0.6122], ["C", 0.8342, 0.5053, 0.6145], ["C", 0.0046, 0.8392, 0.6145], ["C", 0.0021, 0.3385, 0.6142], ["Si", 0.1678, 0.6668, 0.5703], ["Si", 0.3346, 0.001, 0.5702], ["Si", 0.1673, 0.1689, 0.5716], ["Si", 0.3341, 0.5004, 0.5722], ["Si", 0.501, 0.8332, 0.571], ["Si", 0.4993, 0.3335, 0.5721], ["Si", 0.6673, 0.6666, 0.5716], ["Si", 0.8334, 0.0013, 0.57], ["Si", 0.6666, 0.1669, 0.57], ["Si", 0.8333, 0.5012, 0.5711], ["Si", 1.0, 0.8337, 0.5709], ["Si", 0.0007, 0.3341, 0.5709], ["C", 0.1667, 0.5, 0.5567], ["C", 0.3333, 0.8333, 0.5567], ["C", 0.1667, 1.0, 0.5567], ["C", 0.3333, 0.3333, 0.5567], ["C", 0.5, 0.6667, 0.5567], ["C", 0.5, 0.1667, 0.5567], ["C", 0.6667, 0.5, 0.5567], ["C", 0.8333, 0.8333, 0.5567], ["C", 0.6667, 1.0, 0.5567], ["C", 0.8333, 0.3333, 0.5567], ["C", 0.0, 0.6667, 0.5567], ["C", 0.0, 0.1667, 0.5567], ["Si", 0.1667, 0.5, 0.5132], ["Si", 0.3333, 0.8333, 0.5132], ["Si", 0.1667, 1.0, 0.5132], ["Si", 0.3333, 0.3333, 0.5132], ["Si", 0.5, 0.6667, 0.5132], ["Si", 0.5, 0.1667, 0.5132], ["Si", 0.6667, 0.5, 0.5132], ["Si", 0.8333, 0.8333, 0.5132], ["Si", 0.6667, 1.0, 0.5132], ["Si", 0.8333, 0.3333, 0.5132], ["Si", 0.0, 0.6667, 0.5132], ["Si", 0.0, 0.1667, 0.5132], ["C", 0.1667, 0.6667, 0.4988], ["C", 0.3333, 0.0, 0.4988], ["C", 0.1667, 0.1667, 0.4988], ["C", 0.3333, 0.5, 0.4988], ["C", 0.5, 0.8333, 0.4988], ["C", 0.5, 0.3333, 0.4988], ["C", 0.6667, 0.6667, 0.4988], ["C", 0.8333, 0.0, 0.4988], ["C", 0.6667, 0.1667, 0.4988], ["C", 0.8333, 0.5, 0.4988], ["C", 0.0, 0.8333, 0.4988], ["C", 0.0, 0.3333, 0.4988], ["Si", 0.1667, 0.6667, 0.4554], ["Si", 0.3333, 0.0, 0.4554], ["Si", 0.1667, 0.1667, 0.4554], ["Si", 0.3333, 0.5, 0.4554], ["Si", 0.5, 0.8333, 0.4554], ["Si", 0.5, 0.3333, 0.4554], ["Si", 0.6667, 0.6667, 0.4554], ["Si", 0.8333, 0.0, 0.4554], ["Si", 0.6667, 0.1667, 0.4554], ["Si", 0.8333, 0.5, 0.4554], ["Si", 0.0, 0.8333, 0.4554], ["Si", 0.0, 0.3333, 0.4554], ["C", 1.0, 0.5, 0.4411], ["C", 0.1667, 0.8333, 0.4411], ["C", 0.0, 0.0, 0.4411], ["C", 0.1667, 0.3333, 0.4411], ["C", 0.3333, 0.6667, 0.4411], ["C", 0.3333, 0.1667, 0.4411], ["C", 0.5, 0.5, 0.4411], ["C", 0.6667, 0.8333, 0.4411], ["C", 0.5, 1.0, 0.4411], ["C", 0.6667, 0.3333, 0.4411], ["C", 0.8333, 0.6667, 0.4411], ["C", 0.8333, 0.1667, 0.4411], ["Si", 1.0, 0.5, 0.3977], ["Si", 0.1667, 0.8333, 0.3977], ["Si", 0.0, 0.0, 0.3977], ["Si", 0.1667, 0.3333, 0.3977], ["Si", 0.3333, 0.6667, 0.3977], ["Si", 0.3333, 0.1667, 0.3977], ["Si", 0.5, 0.5, 0.3977], ["Si", 0.6667, 0.8333, 0.3977], ["Si", 0.5, 1.0, 0.3977], ["Si", 0.6667, 0.3333, 0.3977], ["Si", 0.8333, 0.6667, 0.3977], ["Si", 0.8333, 0.1667, 0.3977], ["C", 0.1667, 0.6667, 0.3832], ["C", 0.3333, 0.0, 0.3832], ["C", 0.1667, 0.1667, 0.3832], ["C", 0.3333, 0.5, 0.3832], ["C", 0.5, 0.8333, 0.3832], ["C", 0.5, 0.3333, 0.3832], ["C", 0.6667, 0.6667, 0.3832], ["C", 0.8333, 0.0, 0.3832], ["C", 0.6667, 0.1667, 0.3832], ["C", 0.8333, 0.5, 0.3832], ["C", 0.0, 0.8333, 0.3832], ["C", 0.0, 0.3333, 0.3832], ["H", 0.1667, 0.6667, 0.3587], ["H", 0.3333, 0.0, 0.3587], ["H", 0.1667, 0.1667, 0.3587], ["H", 0.3333, 0.5, 0.3587], ["H", 0.5, 0.8333, 0.3587], ["H", 0.5, 0.3333, 0.3587], ["H", 0.6667, 0.6667, 0.3587], ["H", 0.8333, 0.0, 0.3587], ["H", 0.6667, 0.1667, 0.3587], ["H", 0.8333, 0.5, 0.3587], ["H", 0.0, 0.8333, 0.3587], ["H", 0.0, 0.3333, 0.3587], ["Si", 0.9931, 0.4902, 0.0017], ["Si", 0.1566, 0.8277, 0.9974], ["Si", 0.999, 0.0084, 0.9988], ["Si", 0.1665, 0.3292, 0.0001], ["Si", 0.327, 0.6645, 0.0004], ["Si", 0.3366, 0.1653, 0.0015], ["Si", 0.4896, 0.4972, 0.0019], ["Si", 0.672, 0.831, 0.0002], ["Si", 0.4961, 0.9873, 0.0003], ["Si", 0.6593, 0.3297, 0.0011], ["Si", 0.8266, 0.6641, 0.0001], ["Si", 0.8212, 0.1558, 0.9992], ["C", 0.1587, 0.663, 0.0145], ["C", 0.3287, 0.9925, 0.0129], ["C", 0.1687, 0.1644, 0.0144], ["C", 0.3253, 0.4979, 0.0153], ["C", 0.4998, 0.8257, 0.0148], ["C", 0.4975, 0.3336, 0.0157], ["C", 0.6604, 0.6609, 0.0148], ["C", 0.8317, 0.9991, 0.0159], ["C", 0.6597, 0.1624, 0.0138], ["C", 0.8281, 0.4965, 0.0139], ["C", 0.9948, 0.8346, 0.0124], ["C", 0.9942, 0.323, 0.0134], ["Si", 0.1655, 0.6666, 0.0576], ["Si", 0.332, 0.9979, 0.0572], ["Si", 0.1666, 0.1659, 0.0578], ["Si", 0.3317, 0.4999, 0.0582], ["Si", 0.5004, 0.832, 0.0578], ["Si", 0.4998, 0.3337, 0.0586], ["Si", 0.6656, 0.6661, 0.058], ["Si", 0.8333, 0.0001, 0.0582], ["Si", 0.6656, 0.1656, 0.0576], ["Si", 0.8324, 0.4997, 0.0578], ["Si", 0.9994, 0.8341, 0.0569], ["Si", 0.999, 0.3308, 0.0574], ["C", 0.1667, 0.5, 0.0721], ["C", 0.3333, 0.8333, 0.0721], ["C", 0.1667, 1.0, 0.0721], ["C", 0.3333, 0.3333, 0.0721], ["C", 0.5, 0.6667, 0.0721], ["C", 0.5, 0.1667, 0.0721], ["C", 0.6667, 0.5, 0.0721], ["C", 0.8333, 0.8333, 0.0721], ["C", 0.6667, 1.0, 0.0721], ["C", 0.8333, 0.3333, 0.0721], ["C", 0.0, 0.6667, 0.0721], ["C", 0.0, 0.1667, 0.0721], ["Si", 0.1667, 0.5, 0.1155], ["Si", 0.3333, 0.8333, 0.1155], ["Si", 0.1667, 1.0, 0.1155], ["Si", 0.3333, 0.3333, 0.1155], ["Si", 0.5, 0.6667, 0.1155], ["Si", 0.5, 0.1667, 0.1155], ["Si", 0.6667, 0.5, 0.1155], ["Si", 0.8333, 0.8333, 0.1155], ["Si", 0.6667, 1.0, 0.1155], ["Si", 0.8333, 0.3333, 0.1155], ["Si", 0.0, 0.6667, 0.1155], ["Si", 0.0, 0.1667, 0.1155], ["C", 0.1667, 0.6667, 0.13], ["C", 0.3333, 0.0, 0.13], ["C", 0.1667, 0.1667, 0.13], ["C", 0.3333, 0.5, 0.13], ["C", 0.5, 0.8333, 0.13], ["C", 0.5, 0.3333, 0.13], ["C", 0.6667, 0.6667, 0.13], ["C", 0.8333, 0.0, 0.13], ["C", 0.6667, 0.1667, 0.13], ["C", 0.8333, 0.5, 0.13], ["C", 0.0, 0.8333, 0.13], ["C", 0.0, 0.3333, 0.13], ["Si", 0.1667, 0.6667, 0.1733], ["Si", 0.3333, 0.0, 0.1733], ["Si", 0.1667, 0.1667, 0.1733], ["Si", 0.3333, 0.5, 0.1733], ["Si", 0.5, 0.8333, 0.1733], ["Si", 0.5, 0.3333, 0.1733], ["Si", 0.6667, 0.6667, 0.1733], ["Si", 0.8333, 0.0, 0.1733], ["Si", 0.6667, 0.1667, 0.1733], ["Si", 0.8333, 0.5, 0.1733], ["Si", 0.0, 0.8333, 0.1733], ["Si", 0.0, 0.3333, 0.1733], ["C", 1.0, 0.5, 0.1876], ["C", 0.1667, 0.8333, 0.1876], ["C", 0.0, 0.0, 0.1876], ["C", 0.1667, 0.3333, 0.1876], ["C", 0.3333, 0.6667, 0.1876], ["C", 0.3333, 0.1667, 0.1876], ["C", 0.5, 0.5, 0.1876], ["C", 0.6667, 0.8333, 0.1876], ["C", 0.5, 1.0, 0.1876], ["C", 0.6667, 0.3333, 0.1876], ["C", 0.8333, 0.6667, 0.1876], ["C", 0.8333, 0.1667, 0.1876], ["Si", 1.0, 0.5, 0.2311], ["Si", 0.1667, 0.8333, 0.2311], ["Si", 0.0, 0.0, 0.2311], ["Si", 0.1667, 0.3333, 0.2311], ["Si", 0.3333, 0.6667, 0.2311], ["Si", 0.3333, 0.1667, 0.2311], ["Si", 0.5, 0.5, 0.2311], ["Si", 0.6667, 0.8333, 0.2311], ["Si", 0.5, 1.0, 0.2311], ["Si", 0.6667, 0.3333, 0.2311], ["Si", 0.8333, 0.6667, 0.2311], ["Si", 0.8333, 0.1667, 0.2311], ["C", 0.1667, 0.6667, 0.2456], ["C", 0.3333, 0.0, 0.2456], ["C", 0.1667, 0.1667, 0.2456], ["C", 0.3333, 0.5, 0.2456], ["C", 0.5, 0.8333, 0.2456], ["C", 0.5, 0.3333, 0.2456], ["C", 0.6667, 0.6667, 0.2456], ["C", 0.8333, 0.0, 0.2456], ["C", 0.6667, 0.1667, 0.2456], ["C", 0.8333, 0.5, 0.2456], ["C", 0.0, 0.8333, 0.2456], ["C", 0.0, 0.3333, 0.2456], ["H", 0.1667, 0.6667, 0.2701], ["H", 0.3333, 0.0, 0.2701], ["H", 0.1667, 0.1667, 0.2701], ["H", 0.3333, 0.5, 0.2701], ["H", 0.5, 0.8333, 0.2701], ["H", 0.5, 0.3333, 0.2701], ["H", 0.6667, 0.6667, 0.2701], ["H", 0.8333, 0.0, 0.2701], ["H", 0.6667, 0.1667, 0.2701], ["H", 0.8333, 0.5, 0.2701], ["H", 0.0, 0.8333, 0.2701], ["H", 0.0, 0.3333, 0.2701], ["O", 0.8171, 0.1833, 0.6643], ["Hf", 0.6815, 0.4784, 0.7714], ["O", 0.3391, 0.7071, 0.7411], ["B", 0.7598, 0.2589, 0.6787], ["N", 0.9436, 0.6525, 0.8556], ["N", 0.5539, 0.9344, 0.8266], ["Hf", 0.0524, 0.9592, 0.7436], ["B", 0.6342, 0.0567, 0.9456], ["N", 0.6858, 0.6506, 0.7511], ["B", 0.7338, 0.8829, 0.7311], ["Hf", 0.3169, 0.2746, 0.77], ["N", 0.9913, 0.0583, 0.9597], ["B", 0.8385, 0.5524, 0.8776], ["B", 0.6812, 0.7479, 0.7738], ["N", 0.3137, 0.6774, 0.9612], ["O", 0.1354, 0.9218, 0.8546], ["O", 0.7991, 0.1518, 0.7709], ["B", 0.2276, 0.8935, 0.9313], ["Hf", 0.4233, 0.5404, 0.8226], ["B", 0.3861, 0.8434, 0.7517], ["N", 0.2298, 0.3312, 0.7272], ["O", 0.6362, 0.2136, 0.7955], ["O", 0.5114, 0.3078, 0.7507], ["B", 0.8332, 0.0025, 0.9563], ["O", 0.8054, 0.6594, 0.9626], ["B", 0.0833, 0.4631, 0.6831], ["O", 0.1286, 0.1707, 0.8544], ["N", 0.4432, 0.9603, 0.7307], ["O", 0.6037, 0.7916, 0.7155], ["Hf", 0.1071, 0.6181, 0.9364], ["O", 0.2677, 0.0795, 0.7469], ["Hf", 0.545, 0.5273, 0.8925], ["O", 0.6245, 0.1081, 0.9175], ["B", 0.7928, 0.386, 0.7273], ["O", 0.9657, 0.2987, 0.8811], ["O", 0.7172, 0.8612, 0.6654], ["O", 0.0925, 0.5042, 0.7137], ["O", 0.116, 0.9203, 0.7018], ["O", 0.88, 0.514, 0.9052], ["O", 0.1032, 0.14, 0.7784], ["O", 0.3655, 0.151, 0.8032], ["O", 0.7802, 0.2745, 0.7095], ["O", 0.1898, 0.8422, 0.6634], ["O", 0.1921, 0.439, 0.8355], ["O", 0.3746, 0.6894, 0.8088], ["Hf", 0.206, 0.4976, 0.7513], ["Hf", 0.5725, 0.2948, 0.833], ["B", 0.0133, 0.7475, 0.7776], ["N", 0.8631, 0.9265, 0.7137], ["Hf", 0.6832, 0.3108, 0.9028], ["N", 0.7795, 0.106, 0.9598], ["Hf", 0.7028, 0.8667, 0.8418], ["O", 0.9798, 0.471, 0.9645], ["B", 0.1957, 0.3383, 0.6989], ["O", 0.6936, 0.6819, 0.9186], ["N", 0.499, 0.9576, 0.9612], ["O", 0.6837, 0.3159, 0.6649], ["O", 0.5492, 0.6577, 0.8595], ["O", 0.6836, 0.9493, 0.8802], ["O", 0.3433, 0.6874, 0.6674], ["O", 0.5308, 0.5267, 0.6704], ["B", 0.7597, 0.252, 0.7763], ["B", 0.2856, 0.7259, 0.892], ["O", 0.937, 0.3511, 0.829], ["O", 0.9797, 0.0117, 0.6643], ["B", 0.0749, 0.4139, 0.8171], ["O", 0.7881, 0.5079, 0.7155], ["N", 0.85, 0.0296, 0.8131], ["O", 0.5149, 0.9982, 0.6648], ["O", 0.6372, 0.7086, 0.8038], ["B", 0.4394, 0.8334, 0.8082], ["O", 0.1359, 0.1933, 0.9125], ["Hf", 0.4689, 0.8479, 0.6958], ["O", 0.8945, 0.8534, 0.8503], ["Hf", 0.1775, 0.3597, 0.8811], ["N", 0.0114, 0.5196, 0.6661], ["N", 0.1935, 0.3275, 0.9605], ["O", 0.3502, 0.7834, 0.8661], ["Hf", 0.0355, 0.0342, 0.8191], ["N", 0.4632, 0.1512, 0.8682], ["O", 0.2885, 0.1064, 0.6668], ["B", 0.205, 0.9686, 0.6778], ["N", 0.0243, 0.7442, 0.7455], ["O", 0.2186, 0.9971, 0.9166], ["O", 0.4634, 0.491, 0.964], ["O", 0.1914, 0.5787, 0.8971], ["N", 0.3138, 0.8265, 0.9186], ["B", 0.4956, 0.2762, 0.9497], ["N", 0.6814, 0.4623, 0.8718], ["B", 0.9081, 0.5992, 0.8237], ["Hf", 0.6885, 0.6421, 0.7009], ["O", 0.7363, 0.2455, 0.8613], ["O", 0.3855, 0.8837, 0.7828], ["O", 0.0038, 0.8688, 0.7881], ["O", 0.7734, 0.4941, 0.8149], ["Hf", 0.4494, 0.0979, 0.7658], ["O", 0.504, 0.319, 0.9199], ["O", 0.376, 0.3797, 0.8635], ["B", 0.9939, 0.8094, 0.8553], ["N", 0.7316, 0.8987, 0.7641], ["O", 0.368, 0.1883, 0.9639], ["O", 0.0839, 0.4431, 0.787], ["O", 0.0116, 0.6608, 0.8011], ["N", 0.1434, 0.8131, 0.9578], ["B", 0.7444, 0.7292, 0.9469], ["N", 0.7294, 0.8468, 0.9615], ["O", 0.3446, 0.471, 0.7782], ["N", 0.1456, 0.3684, 0.6723], ["O", 0.3487, 0.4666, 0.9168], ["N", 0.857, 0.6912, 0.6708], ["N", 0.804, 0.3812, 0.7593], ["B", 0.3341, 0.4341, 0.9474], ["Hf", 0.5247, 0.9845, 0.8697], ["B", 0.1063, 0.191, 0.9435], ["O", 0.6322, 0.3185, 0.9624], ["B", 0.8555, 0.935, 0.6807], ["O", 0.5126, 0.4162, 0.8057], ["Hf", 0.0052, 0.6733, 0.6988], ["B", 0.3857, 0.8185, 0.9479], ["Hf", 0.2583, 0.1106, 0.879], ["B", 0.7917, 0.029, 0.7836], ["B", 0.8836, 0.2945, 0.8573]]}, "structure_after_r2scan": {"lattice_angstrom": [[9.228, 5.328, 0.0], [-9.228, 5.328, 0.0], [0.0, 0.0, 43.584]], "sites_fractional": [["Si", 0.0033, 0.5061, 0.6283], ["Si", 0.1734, 0.8352, 0.6254], ["Si", 0.9995, 0.0059, 0.6268], ["Si", 0.1658, 0.3413, 0.6315], ["Si", 0.3403, 0.673, 0.6297], ["Si", 0.3298, 0.1594, 0.6295], ["Si", 0.5063, 0.5047, 0.6324], ["Si", 0.6785, 0.8452, 0.6278], ["Si", 0.506, 0.0029, 0.6275], ["Si", 0.671, 0.3327, 0.6282], ["Si", 0.8388, 0.6726, 0.6323], ["Si", 0.8335, 0.1732, 0.6261], ["C", 0.1724, 0.6693, 0.6135], ["C", 0.3384, 0.0023, 0.613], ["C", 0.1695, 0.1737, 0.616], ["C", 0.3377, 0.503, 0.6169], ["C", 0.5066, 0.8361, 0.6141], ["C", 0.5, 0.333, 0.6175], ["C", 0.6717, 0.6718, 0.6164], ["C", 0.8372, 0.008, 0.6121], ["C", 0.6672, 0.1689, 0.612], ["C", 0.8349, 0.5051, 0.6151], ["C", 0.0037, 0.8376, 0.6148], ["C", 0.0033, 0.3386, 0.6141], ["Si", 0.1679, 0.6667, 0.5707], ["Si", 0.3347, 0.0008, 0.5703], ["Si", 0.1673, 0.1688, 0.5716], ["Si", 0.3342, 0.5003, 0.5723], ["Si", 0.5012, 0.8333, 0.5709], ["Si", 0.4995, 0.333, 0.5722], ["Si", 0.6674, 0.6671, 0.572], ["Si", 0.8335, 0.0013, 0.5699], ["Si", 0.6664, 0.1668, 0.57], ["Si", 0.8335, 0.5013, 0.5716], ["Si", 0.9996, 0.8332, 0.5712], ["Si", 0.001, 0.3344, 0.571], ["C", 0.1667, 0.5, 0.5567], ["C", 0.3333, 0.8333, 0.5567], ["C", 0.1667, 1.0, 0.5567], ["C", 0.3333, 0.3333, 0.5567], ["C", 0.5, 0.6667, 0.5567], ["C", 0.5, 0.1667, 0.5567], ["C", 0.6667, 0.5, 0.5567], ["C", 0.8333, 0.8333, 0.5567], ["C", 0.6667, 1.0, 0.5567], ["C", 0.8333, 0.3333, 0.5567], ["C", 0.0, 0.6667, 0.5567], ["C", 0.0, 0.1667, 0.5567], ["Si", 0.1667, 0.5, 0.5132], ["Si", 0.3333, 0.8333, 0.5132], ["Si", 0.1667, 1.0, 0.5132], ["Si", 0.3333, 0.3333, 0.5132], ["Si", 0.5, 0.6667, 0.5132], ["Si", 0.5, 0.1667, 0.5132], ["Si", 0.6667, 0.5, 0.5132], ["Si", 0.8333, 0.8333, 0.5132], ["Si", 0.6667, 1.0, 0.5132], ["Si", 0.8333, 0.3333, 0.5132], ["Si", 0.0, 0.6667, 0.5132], ["Si", 0.0, 0.1667, 0.5132], ["C", 0.1667, 0.6667, 0.4988], ["C", 0.3333, 0.0, 0.4988], ["C", 0.1667, 0.1667, 0.4988], ["C", 0.3333, 0.5, 0.4988], ["C", 0.5, 0.8333, 0.4988], ["C", 0.5, 0.3333, 0.4988], ["C", 0.6667, 0.6667, 0.4988], ["C", 0.8333, 0.0, 0.4988], ["C", 0.6667, 0.1667, 0.4988], ["C", 0.8333, 0.5, 0.4988], ["C", 0.0, 0.8333, 0.4988], ["C", 0.0, 0.3333, 0.4988], ["Si", 0.1667, 0.6667, 0.4554], ["Si", 0.3333, 0.0, 0.4554], ["Si", 0.1667, 0.1667, 0.4554], ["Si", 0.3333, 0.5, 0.4554], ["Si", 0.5, 0.8333, 0.4554], ["Si", 0.5, 0.3333, 0.4554], ["Si", 0.6667, 0.6667, 0.4554], ["Si", 0.8333, 0.0, 0.4554], ["Si", 0.6667, 0.1667, 0.4554], ["Si", 0.8333, 0.5, 0.4554], ["Si", 0.0, 0.8333, 0.4554], ["Si", 0.0, 0.3333, 0.4554], ["C", 1.0, 0.5, 0.4411], ["C", 0.1667, 0.8333, 0.4411], ["C", 0.0, 0.0, 0.4411], ["C", 0.1667, 0.3333, 0.4411], ["C", 0.3333, 0.6667, 0.4411], ["C", 0.3333, 0.1667, 0.4411], ["C", 0.5, 0.5, 0.4411], ["C", 0.6667, 0.8333, 0.4411], ["C", 0.5, 1.0, 0.4411], ["C", 0.6667, 0.3333, 0.4411], ["C", 0.8333, 0.6667, 0.4411], ["C", 0.8333, 0.1667, 0.4411], ["Si", 1.0, 0.5, 0.3977], ["Si", 0.1667, 0.8333, 0.3977], ["Si", 0.0, 0.0, 0.3977], ["Si", 0.1667, 0.3333, 0.3977], ["Si", 0.3333, 0.6667, 0.3977], ["Si", 0.3333, 0.1667, 0.3977], ["Si", 0.5, 0.5, 0.3977], ["Si", 0.6667, 0.8333, 0.3977], ["Si", 0.5, 1.0, 0.3977], ["Si", 0.6667, 0.3333, 0.3977], ["Si", 0.8333, 0.6667, 0.3977], ["Si", 0.8333, 0.1667, 0.3977], ["C", 0.1667, 0.6667, 0.3832], ["C", 0.3333, 0.0, 0.3832], ["C", 0.1667, 0.1667, 0.3832], ["C", 0.3333, 0.5, 0.3832], ["C", 0.5, 0.8333, 0.3832], ["C", 0.5, 0.3333, 0.3832], ["C", 0.6667, 0.6667, 0.3832], ["C", 0.8333, 0.0, 0.3832], ["C", 0.6667, 0.1667, 0.3832], ["C", 0.8333, 0.5, 0.3832], ["C", 0.0, 0.8333, 0.3832], ["C", 0.0, 0.3333, 0.3832], ["H", 0.1667, 0.6667, 0.3587], ["H", 0.3333, 0.0, 0.3587], ["H", 0.1667, 0.1667, 0.3587], ["H", 0.3333, 0.5, 0.3587], ["H", 0.5, 0.8333, 0.3587], ["H", 0.5, 0.3333, 0.3587], ["H", 0.6667, 0.6667, 0.3587], ["H", 0.8333, 0.0, 0.3587], ["H", 0.6667, 0.1667, 0.3587], ["H", 0.8333, 0.5, 0.3587], ["H", 0.0, 0.8333, 0.3587], ["H", 0.0, 0.3333, 0.3587], ["Si", 0.9934, 0.4904, 0.0016], ["Si", 0.1577, 0.828, 0.9969], ["Si", 0.9988, 0.0074, 0.9986], ["Si", 0.1668, 0.3289, 1.0], ["Si", 0.3273, 0.6635, 1.0], ["Si", 0.3368, 0.1649, 0.0011], ["Si", 0.4905, 0.4965, 0.0017], ["Si", 0.6725, 0.8309, 1.0], ["Si", 0.4957, 0.9859, 1.0], ["Si", 0.6595, 0.3286, 0.0009], ["Si", 0.827, 0.6632, 0.9999], ["Si", 0.8221, 0.1555, 0.999], ["C", 0.1593, 0.6629, 0.0142], ["C", 0.3293, 0.9926, 0.0128], ["C", 0.1689, 0.164, 0.0143], ["C", 0.3264, 0.4975, 0.0152], ["C", 0.4999, 0.8252, 0.0148], ["C", 0.4978, 0.3331, 0.0156], ["C", 0.6611, 0.6606, 0.0147], ["C", 0.832, 0.9987, 0.016], ["C", 0.6598, 0.1614, 0.0137], ["C", 0.8282, 0.4958, 0.0139], ["C", 0.9954, 0.8337, 0.0122], ["C", 0.9949, 0.3235, 0.0134], ["Si", 0.1655, 0.6665, 0.0574], ["Si", 0.332, 0.9979, 0.0571], ["Si", 0.1667, 0.1657, 0.0577], ["Si", 0.3318, 0.4999, 0.0581], ["Si", 0.5004, 0.8316, 0.0577], ["Si", 0.4998, 0.3336, 0.0584], ["Si", 0.6654, 0.666, 0.0579], ["Si", 0.8333, 0.9999, 0.0581], ["Si", 0.6656, 0.1653, 0.0575], ["Si", 0.8321, 0.4995, 0.0577], ["Si", 0.9994, 0.834, 0.0567], ["Si", 0.9991, 0.3307, 0.0573], ["C", 0.1667, 0.5, 0.0721], ["C", 0.3333, 0.8333, 0.0721], ["C", 0.1667, 1.0, 0.0721], ["C", 0.3333, 0.3333, 0.0721], ["C", 0.5, 0.6667, 0.0721], ["C", 0.5, 0.1667, 0.0721], ["C", 0.6667, 0.5, 0.0721], ["C", 0.8333, 0.8333, 0.0721], ["C", 0.6667, 1.0, 0.0721], ["C", 0.8333, 0.3333, 0.0721], ["C", 0.0, 0.6667, 0.0721], ["C", 0.0, 0.1667, 0.0721], ["Si", 0.1667, 0.5, 0.1155], ["Si", 0.3333, 0.8333, 0.1155], ["Si", 0.1667, 1.0, 0.1155], ["Si", 0.3333, 0.3333, 0.1155], ["Si", 0.5, 0.6667, 0.1155], ["Si", 0.5, 0.1667, 0.1155], ["Si", 0.6667, 0.5, 0.1155], ["Si", 0.8333, 0.8333, 0.1155], ["Si", 0.6667, 1.0, 0.1155], ["Si", 0.8333, 0.3333, 0.1155], ["Si", 0.0, 0.6667, 0.1155], ["Si", 0.0, 0.1667, 0.1155], ["C", 0.1667, 0.6667, 0.13], ["C", 0.3333, 0.0, 0.13], ["C", 0.1667, 0.1667, 0.13], ["C", 0.3333, 0.5, 0.13], ["C", 0.5, 0.8333, 0.13], ["C", 0.5, 0.3333, 0.13], ["C", 0.6667, 0.6667, 0.13], ["C", 0.8333, 0.0, 0.13], ["C", 0.6667, 0.1667, 0.13], ["C", 0.8333, 0.5, 0.13], ["C", 0.0, 0.8333, 0.13], ["C", 0.0, 0.3333, 0.13], ["Si", 0.1667, 0.6667, 0.1733], ["Si", 0.3333, 0.0, 0.1733], ["Si", 0.1667, 0.1667, 0.1733], ["Si", 0.3333, 0.5, 0.1733], ["Si", 0.5, 0.8333, 0.1733], ["Si", 0.5, 0.3333, 0.1733], ["Si", 0.6667, 0.6667, 0.1733], ["Si", 0.8333, 0.0, 0.1733], ["Si", 0.6667, 0.1667, 0.1733], ["Si", 0.8333, 0.5, 0.1733], ["Si", 0.0, 0.8333, 0.1733], ["Si", 0.0, 0.3333, 0.1733], ["C", 1.0, 0.5, 0.1876], ["C", 0.1667, 0.8333, 0.1876], ["C", 0.0, 0.0, 0.1876], ["C", 0.1667, 0.3333, 0.1876], ["C", 0.3333, 0.6667, 0.1876], ["C", 0.3333, 0.1667, 0.1876], ["C", 0.5, 0.5, 0.1876], ["C", 0.6667, 0.8333, 0.1876], ["C", 0.5, 1.0, 0.1876], ["C", 0.6667, 0.3333, 0.1876], ["C", 0.8333, 0.6667, 0.1876], ["C", 0.8333, 0.1667, 0.1876], ["Si", 1.0, 0.5, 0.2311], ["Si", 0.1667, 0.8333, 0.2311], ["Si", 0.0, 0.0, 0.2311], ["Si", 0.1667, 0.3333, 0.2311], ["Si", 0.3333, 0.6667, 0.2311], ["Si", 0.3333, 0.1667, 0.2311], ["Si", 0.5, 0.5, 0.2311], ["Si", 0.6667, 0.8333, 0.2311], ["Si", 0.5, 1.0, 0.2311], ["Si", 0.6667, 0.3333, 0.2311], ["Si", 0.8333, 0.6667, 0.2311], ["Si", 0.8333, 0.1667, 0.2311], ["C", 0.1667, 0.6667, 0.2456], ["C", 0.3333, 0.0, 0.2456], ["C", 0.1667, 0.1667, 0.2456], ["C", 0.3333, 0.5, 0.2456], ["C", 0.5, 0.8333, 0.2456], ["C", 0.5, 0.3333, 0.2456], ["C", 0.6667, 0.6667, 0.2456], ["C", 0.8333, 0.0, 0.2456], ["C", 0.6667, 0.1667, 0.2456], ["C", 0.8333, 0.5, 0.2456], ["C", 0.0, 0.8333, 0.2456], ["C", 0.0, 0.3333, 0.2456], ["H", 0.1667, 0.6667, 0.2701], ["H", 0.3333, 0.0, 0.2701], ["H", 0.1667, 0.1667, 0.2701], ["H", 0.3333, 0.5, 0.2701], ["H", 0.5, 0.8333, 0.2701], ["H", 0.5, 0.3333, 0.2701], ["H", 0.6667, 0.6667, 0.2701], ["H", 0.8333, 0.0, 0.2701], ["H", 0.6667, 0.1667, 0.2701], ["H", 0.8333, 0.5, 0.2701], ["H", 0.0, 0.8333, 0.2701], ["H", 0.0, 0.3333, 0.2701], ["O", 0.8195, 0.1831, 0.6634], ["Hf", 0.6998, 0.4667, 0.7724], ["O", 0.3616, 0.7012, 0.7393], ["B", 0.7605, 0.2547, 0.6785], ["N", 0.947, 0.6519, 0.855], ["N", 0.5487, 0.9218, 0.8283], ["Hf", 0.0616, 0.9658, 0.7438], ["B", 0.634, 0.0544, 0.9455], ["N", 0.6964, 0.6358, 0.753], ["B", 0.7436, 0.8709, 0.7312], ["Hf", 0.3353, 0.268, 0.7705], ["N", 0.992, 0.0597, 0.9597], ["B", 0.8408, 0.5511, 0.8773], ["B", 0.6861, 0.7335, 0.7748], ["N", 0.3149, 0.6739, 0.9608], ["O", 0.1382, 0.9249, 0.8531], ["O", 0.8114, 0.1378, 0.7692], ["B", 0.2348, 0.8953, 0.9304], ["Hf", 0.4322, 0.5333, 0.8219], ["B", 0.4139, 0.8384, 0.7499], ["N", 0.2445, 0.3285, 0.7264], ["O", 0.6503, 0.2025, 0.7935], ["O", 0.5283, 0.3045, 0.7494], ["B", 0.8343, 0.0017, 0.9558], ["O", 0.8068, 0.6579, 0.9624], ["B", 0.0884, 0.4603, 0.6839], ["O", 0.1296, 0.1693, 0.8539], ["N", 0.4793, 0.9559, 0.729], ["O", 0.6203, 0.7624, 0.7146], ["Hf", 0.1044, 0.6165, 0.9359], ["O", 0.2806, 0.0716, 0.7464], ["Hf", 0.5476, 0.5206, 0.8928], ["O", 0.6268, 0.1051, 0.9173], ["B", 0.808, 0.3773, 0.7278], ["O", 0.9685, 0.2952, 0.8806], ["O", 0.7131, 0.8847, 0.6661], ["O", 0.1009, 0.4977, 0.7144], ["O", 0.1172, 0.9274, 0.7014], ["O", 0.8851, 0.5132, 0.9047], ["O", 0.1205, 0.1373, 0.7796], ["O", 0.3881, 0.1432, 0.8021], ["O", 0.7828, 0.2646, 0.7091], ["O", 0.1877, 0.8419, 0.6636], ["O", 0.2021, 0.4388, 0.8357], ["O", 0.3827, 0.6808, 0.8067], ["Hf", 0.2221, 0.4961, 0.7511], ["Hf", 0.5809, 0.2778, 0.8315], ["B", 0.0169, 0.7473, 0.7769], ["N", 0.8736, 0.9486, 0.7142], ["Hf", 0.6846, 0.3046, 0.9011], ["N", 0.7785, 0.1025, 0.96], ["Hf", 0.7012, 0.8593, 0.8434], ["O", 0.9807, 0.4727, 0.9643], ["B", 0.2035, 0.3347, 0.6984], ["O", 0.6952, 0.6795, 0.9183], ["N", 0.4981, 0.9547, 0.9608], ["O", 0.6846, 0.3139, 0.6653], ["O", 0.544, 0.6482, 0.86], ["O", 0.6723, 0.9355, 0.8817], ["O", 0.3546, 0.6891, 0.6672], ["O", 0.525, 0.5127, 0.6702], ["B", 0.7761, 0.2403, 0.7755], ["B", 0.2792, 0.7177, 0.8908], ["O", 0.946, 0.3417, 0.8277], ["O", 0.9769, 0.0097, 0.6637], ["B", 0.0859, 0.4102, 0.8167], ["O", 0.801, 0.4994, 0.7167], ["N", 0.848, 0.0153, 0.813], ["O", 0.5148, 0.9966, 0.6645], ["O", 0.6426, 0.6993, 0.805], ["B", 0.4458, 0.8251, 0.8073], ["O", 0.1377, 0.1916, 0.9126], ["Hf", 0.5036, 0.8462, 0.6932], ["O", 0.8945, 0.85, 0.8526], ["Hf", 0.1799, 0.3578, 0.8813], ["N", 0.0166, 0.5186, 0.667], ["N", 0.1939, 0.3283, 0.9603], ["O", 0.3265, 0.7722, 0.8637], ["Hf", 0.0361, 0.0277, 0.8196], ["N", 0.4716, 0.1475, 0.8684], ["O", 0.2917, 0.1083, 0.6664], ["B", 0.2069, 0.9714, 0.6777], ["N", 0.0335, 0.7488, 0.7446], ["O", 0.2268, 0.9972, 0.9149], ["O", 0.4648, 0.4895, 0.9639], ["O", 0.1894, 0.572, 0.8976], ["N", 0.3207, 0.825, 0.9174], ["B", 0.4966, 0.2736, 0.9494], ["N", 0.6849, 0.4607, 0.8717], ["B", 0.9143, 0.5936, 0.8239], ["Hf", 0.6775, 0.6005, 0.7032], ["O", 0.7432, 0.245, 0.8598], ["O", 0.4053, 0.88, 0.7805], ["O", 0.005, 0.8657, 0.7876], ["O", 0.7833, 0.4767, 0.8162], ["Hf", 0.4662, 0.0909, 0.7626], ["O", 0.5045, 0.3138, 0.9194], ["O", 0.3762, 0.3657, 0.8649], ["B", 0.9973, 0.8091, 0.8553], ["N", 0.7328, 0.8813, 0.7639], ["O", 0.3683, 0.1863, 0.9636], ["O", 0.0987, 0.4407, 0.7866], ["O", 0.0094, 0.6545, 0.7996], ["N", 0.1503, 0.8154, 0.957], ["B", 0.7453, 0.7276, 0.9467], ["N", 0.7328, 0.8464, 0.9614], ["O", 0.3553, 0.4607, 0.7779], ["N", 0.1493, 0.3654, 0.6721], ["O", 0.3501, 0.4656, 0.9167], ["N", 0.8482, 0.6847, 0.6724], ["N", 0.8239, 0.3722, 0.7593], ["B", 0.3349, 0.4345, 0.9473], ["Hf", 0.51, 0.9659, 0.8713], ["B", 0.1078, 0.1914, 0.9435], ["O", 0.6324, 0.3169, 0.9625], ["B", 0.8569, 0.9474, 0.6818], ["O", 0.5232, 0.4074, 0.8056], ["Hf", 0.0111, 0.6775, 0.6988], ["B", 0.3871, 0.8139, 0.9473], ["Hf", 0.2673, 0.1174, 0.8781], ["B", 0.7953, 0.0133, 0.783], ["B", 0.8894, 0.2905, 0.8561]]}, "definitions": "The barrier for holes is the channel's valence edge less the insulator's, and that for electrons is the insulator's conduction edge less the channel's. By our own rule, the glass's valence edge passes over one filled level for every 20 anions, which in oxides usually puts it 0.2 to 0.7 eV under the highest, and with nitrogen can put it further. Its conduction edge passes over up to as many empty levels that are spread over fewer than ten atoms.", "run_times": ["r²SCAN and HSE06 on the channel's crystal (8 atoms): 8 s on 16 vCPUs (Intel Xeon).", "melt, quench and vibrations of the glass with PET-MAD, 6 runs (124 atoms): 1,481 to 2,968 s each on 4 vCPUs (AMD EPYC, Intel Xeon).", "r²SCAN relaxation of the glass in the DFT code, 6 runs (124 atoms): 357 to 1,011 s each on 16 vCPUs (Intel Xeon).", "levels of the glass in the DFT code, once with HSE06 and twice with dielectric-dependent PBE0, 6 runs (124 atoms): 617 to 1,499 s each on 16 vCPUs (Intel Xeon).", "melt and quench of the insulator on the channel with PET-MAD, 10 runs (290 atoms): 651 to 3,764 s each on 16 vCPUs (AMD EPYC, Intel Xeon).", "r²SCAN relaxation of the stack in the DFT code, 10 runs (386 atoms): 271 to 754 s each on 16 vCPUs (Intel Xeon)."]}